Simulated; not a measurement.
{"formula": "LaY5In6", "space_group": "Immm", "property": "electric field gradients and quadrupole couplings", "method": {"name": "r²SCAN", "program": "dft", "known_error": "In our tests on 74 crystals, 83 quadrupole couplings of various elements lay typically 10% from the measured ones, and within 25% four times in five, though small ones can be far off."}, "notes": ["Spin–orbit coupling is left out, which can move the gradients at and beside In. In our tests it moved some heavy elements' by next to nothing, and Bi's in Bi₂Se₃ by over half."], "caution": "Some of these results are doubtful; see the notes after them.", "structure": {"cell": {"a": 5.379, "b": 7.523, "c": 16.134}, "sites": [["La", "2a", 0, 0, 0], ["Y", "2d", 0.5, 0, 0.5], ["Y", "4i", 0, 0, 0.331], ["Y", "4j", 0.5, 0, 0.1607], ["In", "4h", 0, 0.2325, 0.5], ["In", "8l", 0, 0.2586, 0.1712]], "relaxed_in": "r²SCAN", "starting_structure": "a calculated one from the Alexandria database"}, "values": {"sites": null}, "ground_state": {"method": "r²SCAN", "program": "dft", "energy_above_hull_meV_per_atom": 23, "magnetic_order": "none"}, "notes_on_the_results": {"notes": ["The gradients are for atoms at rest. Vzz is the tensor's principal value of largest size, in 10²¹ V/m², and η its asymmetry. C_Q is the size of eQVzz/h, for ¹¹⁵In, which has spin 9/2 and Q = +772 mb (Stone, IAEA, INDC(NDS)-0833, 2021). A site's number counts its element's sites in the structure's order. None is given as a value, since a gradient at In didn't settle.", "The gradient at In1 didn't settle, since its Vzz of about −0.26 changes by 0.09 on a coarser mesh of k-points.", "At In2, Vzz = −0.43 at 17° to its shortest bond (to Y) and η = 0.90, so ¹¹⁵In has C_Q = 8.11 MHz and its highest NQR line at 1.26 MHz. A coarser mesh of k-points changes it by 15%.", "By Löwdin's projections, In2's p orbital along the axis of Vzz holds 0.77 electrons, and the two across it 0.77 each on average. These counts move charge from anions to cations, so they compare only between sites with like neighbours, and to about 0.03 electron. In our tests an imbalance of under 0.2 electron followed the gradient poorly.", "Vzz at other sites: La +1.57, Y1 −2.19, Y2 −0.45, Y3 +1.28.", "At another element's site that isn't called unsure, a coarser mesh of k-points may change the gradient by up to a quarter, or by 0.04 × 10²¹ V/m² where it is small."]}, "run_times": {"this_property": ["r²SCAN single point with electric field gradients (12 atoms, 576 k-points): 16 s on 16 vCPUs (AMD EPYC).", "r²SCAN single point with electric field gradients (12 atoms, 243 k-points): 32 s on 4 vCPUs (AMD EPYC).", "r²SCAN single point (12 atoms, 243 k-points): 40 s on 4 vCPUs (AMD EPYC).", "Together these used 9.1 vCPU-minutes."]}}